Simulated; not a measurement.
{"formula": "KTlMoCl6", "space_group": "P-31c", "property": "Bader charges", "method": {"name": "r²SCAN+U+rVV10 (U = 2.7 eV on Mo), with Bader's analysis of the density", "program": "our DFT code", "known_error": "In our tests on over 100 crystals, our DFT code's and VASP's mean charges of an element differed by 0.01 e in the median, and by about 0.3 e at most, in perchlorates, where our DFT code's match a calculation with all the electrons."}, "notes": ["A Bader charge is not an oxidation state: in a salt it's usually smaller, and in an alloy it also counts how the atoms share the space.", "Our own script averages the atoms' charges, and gives any maximum of the density on a bond between two like atoms of a non-metal or metalloid to those atoms.", "The values leave out spin–orbit coupling.", "The remaining notes are on the crystal's structure and ground state.", "r²SCAN+U+rVV10 can choose the wrong magnetic order, or give one to a crystal that really has none."], "caution": "The crystal's structure or ground state is in some doubt; see the notes after the results.", "structure": {"cell": {"a": 7.46, "c": 11.398}, "sites": [["K", "2c", "1/3", "2/3", 0.25], ["Tl", "2b", 0, 0, 0], ["Mo", "2d", "2/3", "1/3", 0.25], ["Cl", "12i", 0.0696, 0.4049, 0.6283]], "relaxed_in": "r²SCAN+U+rVV10 (U = 2.7 eV on Mo)", "starting_structure": "a calculated one from the Alexandria database"}, "values": {"mean_charges_e": {"K": 0.87, "Tl": 0.79, "Mo": 2.02, "Cl": -0.61}, "mean_basin_volumes_Å3": {"K": 21.9, "Tl": 33.1, "Mo": 12.4, "Cl": 33.0}}, "ground_state": {"method": "r²SCAN+U+rVV10", "program": "our DFT code", "energy_above_hull_meV_per_atom": 87, "magnetic_order": "antiferromagnetic", "kind_of_order_is_decided_in_this_method": false}, "notes_on_the_results": {"notes": ["The basins leave out 3% of the cell, where the density is under 0.001 electrons per bohr³.", "The remaining notes are on the crystal's structure and ground state.", "The magnetic order is undecided, since the lowest states are too close to rank with confidence. The spins lie 7.1 Å or more apart and hardly couple, so they would be paramagnetic at all but the lowest temperatures.", "The gap depends on the order: in r²SCAN+U+rVV10 and on the same k-points, another state, with a net moment of 2.0 μB per formula unit, has a gap that is 0.28 eV narrower.", "The gap in r²SCAN+U+rVV10 may be too narrow, but a U on Mo or W can also open a gap in a crystal that is really a metal."]}, "run_times": {"this_property": ["Our DFT code, r²SCAN+U+rVV10 single point with Bader charges (18 atoms, 81 k-points, spin-polarised): 83 s on 16 vCPUs (Intel Xeon)."]}}